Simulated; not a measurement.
{"film": "amorphous silicon oxycarbide with 9% C and no H", "gas": "H₂O", "method": "Plane-wave PAW DFT in VASP 6.6.1, at Γ, in fixed periodic cells with one neutral molecule or atom of the gas. The learned potential PET-MAD-S 1.6, with D3, proposed the sites and paths, and chose the optimiser's steps. Any structure here was then relaxed on r²SCAN+rVV10's own forces, with a cutoff of 400 eV and VASP's standard PAW datasets for most non-metals. Those settings also gave the vibrations, and leave multiple bonds such as N₂'s about 1% too long. Energies are single points at those structures, with more accurate datasets and a cutoff of 600 eV, in r²SCAN+rVV10, rev-vdW-DF2, PBE0-D3(BJ) and r²SCAN. The last lacks long-range dispersion, and any of them may prefer another site or path than the first's. Spin is assumed to be absent. Energies have no zero-point or thermal term, unless they say so.", "cells": "The film is modelled by 5 periodic cells, with no surface, which were chosen from 12 for a low energy and a wide gap. Each was built from chosen groups, with no dangling bond, by Wooten, Winer and Weaire's bond switching on our own rough springs, at a chosen 2.3 g/cm³, so its chemistry is assumed, and a deposited film has more defects. The learned potential PET-MAD-S 1.6 then relaxed each, with or without a brief anneal, and kept whichever of 50 or more local disturbances lowered it, and r²SCAN+rVV10 relaxed it to zero stress. This case tried 5 of them, with their atoms relaxed again in VASP.", "check_against_measurements": "This case has no verdict of its own. r²SCAN+rVV10's medians, with zero-point energy, were compared with measurements by marks that were set beforehand. For He, Ne, H₂, O₂, Ar and N₂ in plain, melt-quenched amorphous SiO₂ they're 0.07 eV from silica glass's heats of solution on average, and five bind too strongly. That passes the mark of 0.1 eV, but is 64% of their mean size, so it shows little more than that they're small. SiO₂ of ordinary density that was built by bond switching does the same.", "known_errors": "These are in r²SCAN+rVV10, with percentages of the values' mean size. A case's cells scatter by 0.12 eV (33%) on average, as a standard deviation, so a median of five is itself rough. In cells of 22 films, nearly all of light elements, eight k-points, relaxing at the final settings, or single points in a second code (our DFT code) each moved the value by at most 0.006 eV (under 2%) on average, as did eight copies of the cell with one molecule, in the learned potential. A harder search from another seed found a site more than 0.05 eV lower in 1 of 30 cells, by 0.38 eV (57% of that one).", "film_alone": {"atoms_in_a_cell": {"Si": 42, "C": 10, "O": 64}, "density_g_per_cm3": 2.39, "median_gap_at_Γ_eV": {"r²SCAN+rVV10": 5.06, "rev-vdW-DF2": 4.44, "PBE0-D3(BJ)": 6.71, "r²SCAN": 5.12}}, "definitions": "A cell's energy of solution is that of moving one molecule or atom from the vacuum to the lowest site found in that cell, and is negative where it binds. The gas has to stay whole, with no new covalent bond, though it may bind to a metal's ion, and H₂O, NH₃, HF and H₂ to any cation. The potential relaxed it from dozens of starts in each cell, and r²SCAN+rVV10 from the lowest few of those. A real film also has rare sites that cells so small lack, which could hold the first of a gas more tightly. The gas's vibrations are harmonic, with the film held. One whose force constant is negative or under 0.05 eV/Å² is listed as soft, and is raised to that wherever it's used. The film's strain energy is that of its atoms as they stand, with the gas taken away, minus the relaxed film's. Two of the film's atoms count as bonded up to 0.33 Å beyond their covalent radii's sum, but not a metal to a metal, Si or Ge, nor two cations that only share an edge. A bond is listed as broken or made only if their distance also changes by more than 0.5 Å.", "cells_with_a_value": 5, "doubts": ["Some of these results are doubtful; see the notes after them."], "free_gas_in_r²SCAN+rVV10": {"bonds_Å": [0.964, 0.965], "wavenumbers_per_cm": [1610, 3790, 3910]}, "median_energy_of_solution_eV": {"r²SCAN+rVV10": -0.82, "rev-vdW-DF2": -0.74, "PBE0-D3(BJ)": -0.73, "r²SCAN": -0.58}, "methods_with_dispersion_agree": {"on_the_sign": true, "spread_eV": 0.09, "as_a_percent_of_r²SCAN+rVV10's": 11}, "r²SCAN+rVV10's_median_with_the_gas's_zero-point_energy_eV": -0.68, "by_cell": {"cell 1": {"energy_above_the_free_gas_eV": {"r²SCAN+rVV10": -0.6, "rev-vdW-DF2": -0.51, "PBE0-D3(BJ)": -0.51, "r²SCAN": -0.4}, "r²SCAN+rVV10": {"zero-point_energy_above_the_free_gas's_eV": 0.09, "gas's_wavenumbers_per_cm": [100, 130, 200, 280, 430, 490, 1600, 3720, 3830], "gas's_bonds_Å": [0.967, 0.97], "nearest_contacts_Å": "H···O 2.09, H···O 2.09, H···O 2.46, H···O 2.61, H···Si 2.82, O···Si 2.88", "gas's_Bader_charge": 0.0, "from_its_centre_to_the_untouched_film's_nearest_atom_Å": 2.61, "film's_largest_move_Å": "O 0.11", "film's_strain_energy_eV": 0.09, "film's_bonds_changed": "none", "gas's_atoms_from_its_centre_Å": "O 0.05 -0.02 0.03; H -0.87 -0.30 0.13; H 0.05 0.64 -0.67", "film's_atoms_within_4_Å_of_that_centre": "O -1.52 -0.47 2.11; O 1.82 2.13 0.17; Si -0.02 -0.27 2.90; O 0.15 2.38 -1.82; O 2.80 -0.12 1.27; Si 2.32 1.42 1.53; O 1.03 -1.47 2.58; O -2.94 0.86 -0.97; C 1.18 1.25 3.03; Si 1.31 3.15 -0.97; Si 2.57 -1.60 1.91; O -1.94 2.99 0.27; O 2.50 -2.76 0.75"}}, "cell 2": {"energy_above_the_free_gas_eV": {"r²SCAN+rVV10": -0.64, "rev-vdW-DF2": -0.56, "PBE0-D3(BJ)": -0.57, "r²SCAN": -0.44}, "r²SCAN+rVV10": {"zero-point_energy_above_the_free_gas's_eV": 0.09, "gas's_wavenumbers_per_cm": [120, 160, 170, 330, 430, 550, 1580, 3670, 3800], "gas's_bonds_Å": [0.968, 0.972], "nearest_contacts_Å": "H···O 1.94, H···O 2.13, O···Si 2.75, O···O 2.77, H···O 2.80, H···O 2.93", "gas's_Bader_charge": 0.0, "from_its_centre_to_the_untouched_film's_nearest_atom_Å": 2.67, "film's_largest_move_Å": "O 0.17", "film's_strain_energy_eV": 0.11, "film's_bonds_changed": "none", "gas's_atoms_from_its_centre_Å": "O 0.03 0.05 0.03; H -0.92 -0.09 -0.13; H 0.49 -0.73 -0.31", "film's_atoms_within_4_Å_of_that_centre": "Si 1.45 2.31 -0.63; O 1.08 2.45 0.95; O 1.35 -2.14 -1.33; O -2.45 1.24 -0.78; O 2.54 1.10 -0.84; C 0.16 2.27 -2.13; Si 0.24 2.21 2.31; O 0.58 0.82 3.09; Si -1.77 2.08 -2.04; O -1.36 2.44 1.99; O 1.70 -0.18 -3.04; O -2.13 -2.69 -0.74; Si 1.62 -1.78 -2.90; Si 1.11 1.27 -3.52; Si 1.38 -3.61 -0.63; O 1.74 -3.40 0.94"}}, "cell 3": {"energy_above_the_free_gas_eV": {"r²SCAN+rVV10": -0.85, "rev-vdW-DF2": -0.77, "PBE0-D3(BJ)": -0.75, "r²SCAN": -0.67}, "r²SCAN+rVV10": {"zero-point_energy_above_the_free_gas's_eV": 0.12, "gas's_wavenumbers_per_cm": [140, 240, 320, 380, 500, 750, 1580, 3620, 3790], "gas's_bonds_Å": [0.97, 0.976], "nearest_contacts_Å": "O···Si 1.96, H···O 2.18, H···O 2.35, O···O 2.50, O···O 2.57, H···O 2.97", "gas's_Bader_charge": 0.03, "from_its_centre_to_the_untouched_film's_nearest_atom_Å": 2.29, "film's_largest_move_Å": "Si 0.28", "film's_strain_energy_eV": 0.82, "film's_bonds_changed": "none", "gas's_atoms_from_its_centre_Å": "O 0.03 -0.01 -0.05; H -0.68 -0.59 0.27; H 0.20 0.72 0.57", "film's_atoms_within_4_Å_of_that_centre": "Si 0.09 0.34 -1.98; O 0.77 1.76 -1.46; O 0.54 -1.26 -2.15; O -1.56 0.13 -2.07; O 1.48 1.82 1.95; O -1.78 2.89 1.04; O 3.28 1.37 -0.12; O -1.90 2.71 -1.58; Si 3.04 1.73 1.44; Si 0.76 3.37 -1.75; O -2.71 -1.26 2.46; O -2.29 1.15 3.03"}}, "cell 4": {"energy_above_the_free_gas_eV": {"r²SCAN+rVV10": -0.91, "rev-vdW-DF2": -0.75, "PBE0-D3(BJ)": -0.81, "r²SCAN": -0.68}, "r²SCAN+rVV10": {"zero-point_energy_above_the_free_gas's_eV": 0.14, "gas's_wavenumbers_per_cm": [200, 330, 370, 440, 600, 880, 1550, 3570, 3660], "gas's_bonds_Å": [0.977, 0.978], "nearest_contacts_Å": "O···Si 1.85, H···O 2.01, H···O 2.15, H···O 2.22, H···O 2.24, H···O 2.37", "gas's_Bader_charge": 0.01, "from_its_centre_to_the_untouched_film's_nearest_atom_Å": 2.11, "film's_largest_move_Å": "O 0.30", "film's_strain_energy_eV": 1.07, "film's_bonds_changed": "none", "gas's_atoms_from_its_centre_Å": "O 0.01 -0.05 0.04; H 0.49 0.10 -0.80; H -0.69 0.61 0.19", "film's_atoms_within_4_Å_of_that_centre": "Si -0.59 -1.76 0.35; O -1.51 -0.96 1.55; O 0.69 -2.11 -0.88; O -2.39 0.79 -0.89; O 1.51 -0.95 2.16; O -1.83 -2.14 -0.68; O 2.24 1.03 -1.65; O -0.59 0.59 -2.85; Si -1.91 1.35 -2.34; O 0.62 3.38 0.25; Si 2.73 0.12 2.18; C 0.00 -3.19 1.60; O 2.25 1.66 2.33; Si 0.77 -2.73 -2.40; Si 1.67 -2.58 2.11; Si 3.50 1.24 -0.63; O -3.00 1.83 1.46; Si -3.60 1.43 -0.01; C 3.82 -0.04 0.67; Si -2.23 -1.22 2.97; O 0.66 -1.58 -3.58"}}, "cell 5": {"energy_above_the_free_gas_eV": {"r²SCAN+rVV10": -0.82, "rev-vdW-DF2": -0.74, "PBE0-D3(BJ)": -0.73, "r²SCAN": -0.58}, "r²SCAN+rVV10": {"zero-point_energy_above_the_free_gas's_eV": 0.14, "gas's_wavenumbers_per_cm": [250, 290, 310, 470, 730, 850, 1590, 3450, 3610], "gas's_bonds_Å": [0.976, 0.984], "nearest_contacts_Å": "H···O 1.82, H···O 2.03, O···Si 2.04, H···O 2.38, H···O 2.54, H···O 2.56", "gas's_Bader_charge": -0.01, "from_its_centre_to_the_untouched_film's_nearest_atom_Å": 2.31, "film's_largest_move_Å": "O 0.27", "film's_strain_energy_eV": 0.47, "film's_bonds_changed": "none", "gas's_atoms_from_its_centre_Å": "O 0.03 0.01 0.05; H 0.05 0.58 -0.74; H -0.50 -0.80 -0.12", "film's_atoms_within_4_Å_of_that_centre": "Si 1.80 -0.43 0.97; O 1.09 -1.88 1.27; O -1.19 -0.58 2.33; O -1.16 -2.41 -0.65; O 0.35 2.63 0.82; O 1.33 -2.07 -1.35; C 2.75 0.13 -0.73; C 1.48 0.82 2.38; O 0.81 1.85 -2.13; Si -0.41 0.71 2.99; O -0.05 -0.30 -3.22; Si 1.87 2.39 1.36; Si 2.37 1.81 -1.48; Si 0.05 -2.98 -1.60; Si 2.58 -1.27 -2.01; Si 0.34 1.24 -3.59; Si -2.69 -1.19 2.47; Si -0.79 3.34 1.72; C -1.65 2.15 2.81; O -2.80 -2.45 1.43"}}}, "notes_on_the_results": {"doubts": ["The gas broke up or bonded to the film in 22 of the learned potential's 762 relaxations to a site. Those runs are left out. Many starts force it into tight places, so that share isn't a likelihood. Such a reaction could hold it more tightly, or carry it through in another form."]}, "run_times": ["r²SCAN+rVV10 relaxation and vibrations of the free gas, in VASP (3 atoms): 507 s on 16 vCPUs (Intel Xeon).", "single points in r²SCAN+rVV10, then rev-vdW-DF2, then r²SCAN, then PBE0-D3(BJ), in VASP, 16 runs (3 to 119 atoms): 158 to 2,123 s each on 16 vCPUs (AMD EPYC, Intel Xeon).", "r²SCAN+rVV10 relaxation of the film alone, in VASP, 6 runs (116 atoms): 166 to 709 s each on 16 vCPUs (AMD EPYC, Intel Xeon).", "the search for sites and paths with the learned potential PET-MAD-S 1.6, 5 runs (119 atoms): 3,016 to 8,630 s each on 16 vCPUs (AMD EPYC).", "r²SCAN+rVV10 relaxation of the gas at a site, in VASP, 19 runs (119 atoms): 169 to 606 s each on 16 vCPUs (AMD EPYC, Intel Xeon).", "r²SCAN+rVV10 search for the saddle at a top, in VASP, 31 runs (119 atoms): 394 to 4,551 s each on 16 vCPUs (AMD EPYC, Intel Xeon).", "r²SCAN+rVV10 relaxations from both sides of the highest top, in VASP, 5 runs (119 atoms): 1,052 to 2,091 s each on 16 vCPUs (AMD EPYC, Intel Xeon).", "single points in r²SCAN+rVV10, in VASP, 10 runs (116 atoms): 217 to 378 s each on 16 vCPUs (AMD EPYC, Intel Xeon).", "r²SCAN+rVV10 vibrations of the gas in the held film, in VASP, 10 runs (119 atoms): 766 to 1,511 s each on 16 vCPUs (AMD EPYC, Intel Xeon)."]}